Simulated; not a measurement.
{"formula": "Hf4ZrCo5", "space_group": "P4/mmm", "property": "magnetic ground state among collinear orders", "method": {"name": "r²SCAN", "program": "dft", "known_error": "On metals of V to Ni other than oxides and halides in our tests, it told rightly whether a magnet has a net moment or is an antiferromagnet in 82 of 96, made strong magnets' net moments 14% too large on average, and gave moments to 13 of 22 that have no magnetic order. Its competing phases and elements may have used any of our builds. Put on one zero, their energies agreed within 0.13 meV per atom in nine of ten, but about one magnetic run in fifty ended in another state."}, "notes": ["The moments are spins alone, and a site's is that within a sphere whose radius is about 0.4 of its atom's shortest bond.", "A label such as Hf1 counts that element's sites, in the structure's order.", "The values with spin–orbit coupling rest on a further run, with no atom moved and the spins started along c. All the others leave it out.", "The polarisation is averaged over about 0.1 eV.", "Moments that are too large can reverse the polarisation's sign, as they do in iron.", "r²SCAN puts the magnetic metals Cr, Fe and Co too low in energy beside many of their compounds, so one that has been made can seem unstable, most of all where that element is among its competing phases.", "In our tests r²SCAN made most magnetic metals' net moments too large, a few by over half. A weak moment can be several times too large, and even a large one may not be real."], "caution": "Some of these results are doubtful; see the notes after them.", "structure": {"cell": {"a": 3.175, "c": 15.902}, "sites": [["Hf", "2g", 0, 0, 0.2013], ["Hf", "2g", 0, 0, 0.4004], ["Zr", "1a", 0, 0, 0], ["Co", "1d", 0.5, 0.5, 0.5], ["Co", "2h", 0.5, 0.5, 0.1031], ["Co", "2h", 0.5, 0.5, 0.3012]], "relaxed_in": "r²SCAN", "starting_structure": "a calculated one from the Alexandria database"}, "values": {"magnetic_order": "ferromagnetic", "kind_of_order_is_decided_in_this_method": true, "net_moment_μB_per_formula_unit": 4.88, "magnetisation_T": 0.36, "site_moments_μB": {"Hf1": -0.19, "Hf2": -0.19, "Zr": -0.19, "Co1": 1.44, "Co2": 1.47, "Co3": 1.43}, "spin_polarisation_at_fermi_level_percent": 60, "with_spin_orbit": {"sizes_of_spin_moments_μB": {"Hf": 0.18, "Zr": 0.19, "Co": 1.45}, "net_spin_moment_μB_per_formula_unit": 4.93}, "without_it_on_the_same_k_points": {"sizes_of_spin_moments_μB": {"Hf": 0.19, "Zr": 0.2, "Co": 1.45}, "net_spin_moment_μB_per_formula_unit": 4.85}, "list_of_orders": [{"order": "parallel spins", "energy_meV_per_magnetic_atom": 0}, {"order": "spins opposed in none of the Co2–Co3 pairs at 3.15 Å, none of the Co1–Co3 pairs at 3.16 Å, none of the Co1–Co1 pairs at 3.18 Å and all of the Co2–Co2 pairs at 3.27 Å", "energy_meV_per_magnetic_atom": 15.4}, {"order": "spins opposed in all of the Co2–Co3 pairs at 3.15 Å, none of the Co1–Co3 pairs at 3.16 Å, none of the Co1–Co1 pairs at 3.18 Å and none of the Co2–Co2 pairs at 3.27 Å", "energy_meV_per_magnetic_atom": 34}]}, "ground_state": {"method": "r²SCAN", "program": "dft", "energy_above_hull_meV_per_atom": 1}, "notes_on_the_results": {"notes": ["By their coarse meshes of k-points, the list's energies can be several meV off.", "This is the lowest state found from 26 collinear starts. The list's distances and energies, per Co, are from rougher runs with fewer k-points, on the structure relaxed from parallel spins. With the two compared states relaxed and with the full k-points, the best other state of short period (spins opposed in all of the Co2–Co3 pairs at 3.15 Å, none of Co1–Co3 at 3.16 Å, none of Co1–Co1 at 3.18 Å and none of Co2–Co2 at 3.27 Å) lies 29 meV per Co higher. An order that turns over less often, as with two layers up and two down, or unevenly, as with one spin in four, lies closer to parallel spins, at +13.7 meV per Co with the full k-points, but isn't counted as the best other state. The list leaves out further states, from +38 up."]}}